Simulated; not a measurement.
{"formula": "Sr3Mg7Ge4", "space_group": "C2/m", "property": "plasma frequency and Fermi velocity", "method": {"name": "r²SCAN", "program": "The DFT code and BoltzTraP2 26.3.1", "known_error": "In our tests on 28 metals, its plasma frequencies missed the measured ones by 13% in the median and were mostly too high, most of all in the magnets Fe and FeSn, at 1.7 and 2.6 times the measured."}, "notes": ["BoltzTraP2 interpolated the bands from 184 irreducible k-points. The sums over the Fermi surface are at 300 K, without spin–orbit coupling. The plasma frequency is Drude's, unscreened. All electrons are taken to have one mean free path λ, which isn't calculated. Correlations that make electrons heavier are left out."], "structure": {"cell": {"a": 17.298, "b": 4.489, "c": 10.599, "beta": 124.72}, "sites": [["Sr", "2a", 0, 0, 0], ["Sr", "4i", 0.3046, 0, 0.2965], ["Mg", "2c", 0, 0, 0.5], ["Mg", "4i", 0.1655, 0, 0.4271], ["Mg", "4i", 0.3186, 0, 0.9793], ["Mg", "4i", 0.4914, 0, 0.7051], ["Ge", "4i", 0.1208, 0, 0.8385], ["Ge", "4i", 0.3427, 0, 0.732]], "relaxed_in": "r²SCAN", "starting_structure": "a calculated one from the Alexandria database"}, "values": {"plasma_frequency_eV": 2.02, "rms_fermi_velocity_1e5_m_per_s": 3.64, "resistivity_times_mean_free_path_1e-16_ohm_m2": 46.8, "lowest_plasma_frequency_eV": 1.72, "highest_plasma_frequency_eV": 2.31, "resistivity_times_mean_free_path_along_best_axis_1e-16_ohm_m2": 39.4, "resistivity_times_mean_free_path_along_worst_axis_1e-16_ohm_m2": 60.3}, "ground_state": {"method": "r²SCAN", "program": "dft", "energy_above_hull_meV_per_atom": 43, "magnetic_order": "none"}, "notes_on_the_results": {"notes": ["The plasma frequency is 2.31 eV along b, 2.00 at 19° from the normal to the bc plane and 1.72 at 19° from c, with a root mean square of 2.02. On their own k-mesh, these sums have 0.29 states per eV and atom at the Fermi level.", "The resistivity times λ is 39.4 × 10⁻¹⁶ Ω m² along b, 45.2 at 24° from [101] and 60.3 at 7° from [10−1], with a harmonic mean of 46.8."]}, "run_times": {"this_property": ["r²SCAN single point with band energies, 2 runs (14 atoms, 135 k-points): 37 s (bands at 69 k-points) and 1.7 min (bands at 320 k-points) on 4 vCPUs (Intel Xeon).", "r²SCAN single point with band energies (14 atoms, 135 k-points, bands at 184 k-points): 20 s on 16 vCPUs (Intel Xeon).", "BoltzTraP2, band interpolation and Boltzmann transport, 2 runs (14 atoms): 2 s (5 bands, 69 irreducible k-points) and 2 s (6 bands, 184 irreducible k-points) on 4 vCPUs (Intel Xeon).", "Together these used 15 vCPU-minutes."]}}